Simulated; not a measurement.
{"formula": "Ti4GeSi3", "space_group": "P2_1/m", "property": "optical response and colour of a metal", "method": {"name": "r²SCAN", "program": "dft", "known_error": "In our tests on 21 metals, its reflectance near 633 nm missed the measured one by 4 percentage points in the median, but by 19 to 28 in copper, TiN and AuAl₂, and in an earlier test by 38 in VN."}, "notes": ["The spectrum is that of independent particles, without local fields or spin–orbit coupling. The free electrons' damping isn't calculated, but taken as 0.1 eV. The transitions between bands are smeared by 0.1 eV, and their lifetimes, which would smooth peaks and dips, are left out.", "A reflectance is a flat surface's at normal incidence, and the colour is that of its mirror reflection in daylight. They and ε are means over polarisations. The film is free-standing and has that mean ε, and the sunlight is AM1.5G. The sphere is far smaller than the wavelength, and a value for a range is a mean over photon energy.", "The lowest plasmon is taken as the first energy at which ε₁ rises through zero with an ε₂ under 2, or under 5 if that zero is sharp. The strongest peak of energy loss can lie far higher. Over 8 eV ε₁ often grazes zero, so the plasmon can be many eV wide, and another zero could have counted. Its energy hasn't been tested against measurement."], "structure": {"cell": {"a": 5.018, "b": 3.649, "c": 13.133, "beta": 90.07}, "sites": [["Ti", "2e", 0.1252, 0.25, 0.0842], ["Ti", "2e", 0.1288, 0.25, 0.5871], ["Ti", "2e", 0.3662, 0.25, 0.8399], ["Ti", "2e", 0.3715, 0.25, 0.3413], ["Ge", "2e", 0.847, 0.25, 0.7737], ["Si", "2e", 0.6423, 0.25, 0.0223], ["Si", "2e", 0.6446, 0.25, 0.5214], ["Si", "2e", 0.8465, 0.25, 0.2735]], "relaxed_in": "r²SCAN", "starting_structure": "an ordered model of a disordered alloy, made by putting other elements into a structure from the Materials Project or the Crystallography Open Database and relaxing it with the learned potential PET-OMat"}, "values": {"unscreened_plasma_energy_of_free_electrons_eV": 2.32, "least_unscreened_plasma_energy_over_polarisations_eV": 2.26, "polarisation_of_plasmon_and_onset": "none, as they are those of the mean ε", "lowest_plasmon_eV": 18.91, "interband_onset_eV": null, "reflectance_percent": {"450 nm": 44, "550 nm": 48, "633 nm": 52, "650 nm": 52}, "permittivity_at_633_nm": {"ε1": 1.0, "ε2": 19}, "interband_ε2": {"0.5 eV": 73, "0.75 eV": 49, "1 eV": 37, "1.25 eV": 31, "1.5 eV": 24, "2 eV": 18, "3 eV": 12, "5 eV": 12}, "colour_CIELAB": {"L*": 75, "a*": 1, "b*": 5, "C*": 5}, "sunlight_absorbed_by_an_opaque_piece_percent": 46, "daylight_through_a_10_nm_film_percent": 27, "width_of_hyperbolic_range_eV": 0.0, "absorption_of_a_small_sphere_in_water_um2_per_um3": {"400 to 700 nm": 16, "700 to 1350 nm": 5.3}, "mean_interband_ε2_from_800_to_2500_nm": 40}, "ground_state": {"method": "r²SCAN", "program": "dft", "energy_above_hull_meV_per_atom": 14, "magnetic_order": "none"}, "notes_on_the_results": {"notes": ["The free electrons' plasma energy is 2.32 eV (2.4 along b, 2.3 at 33° from a and 2.3 at 33° from c). The mean ε₁ first rises through zero at 0.27 eV, but with an ε₂ of 121 that is too damped to count as a plasmon. The lowest zero that is sharp, or has little loss, is the plasmon at 18.91 eV.", "The mean ε₂ of the transitions between bands is already over 1 at 0.3 eV, the lowest energy that is looked at, so no onset is given. A clear window, in which it stays under 1 just above the plasmon, is looked for only where the plasmon lies under 5 eV.", "At 633 nm, by axis, ε is −0.57 + 17i nearly perpendicular to the bc plane, 1.2 + 20i at 6° from c and 2.4 + 19i along b. Depending on the polarisation, the reflectance runs from 51 to 53%, a contrast of 2 points.", "The absorption of a small sphere of it in water has no strong, clear peak between 0.5 and 5 eV, but rises to 36 μm² per μm³ by 5 eV. The sphere's plasmon needs ε₁ near −3.5 and a small ε₂.", "From 5.14 eV to 6.45 eV, ε₁ is negative for one polarisation and positive for another, and that is the widest of several such stretches. But to count as hyperbolic it has to be larger in size than ε₂ in both, and no such range is 0.05 eV wide. Within that stretch it comes nearest at 5.88 eV, where ε is −0.84 + 11i along b and 1.4 + 13i along a."]}, "run_times": {"this_property": ["r²SCAN single point with independent-particle optics (16 atoms, 252 k-points, 114 empty bands): 26 min on 16 vCPUs (AMD EPYC)."]}}